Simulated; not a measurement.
{"series": "H that leaves one passivated site, to end on a nearby anion (at H146, a dangling bond on N, backed by two Si) in a stack of Si₄O₅N₂ on Si(001), by the charge", "what_changes": "the charge", "about": "These values are gathered from the members' own records, and the series may have further members that aren't given here. A pair of members is compared in the methods that have both. The methods disagree on it if two put it in opposite orders, each by more than any stated margin, and it's otherwise too close to tell if one is within that margin. Signs are counted likewise. A percentage is null where the mean size is within the margin. Agreement between methods doesn't show that they're right.", "quantities": [{"quantity": "the barrier from the start, in eV", "methods_and_checks": ["Plane-wave PAW DFT, with waves that fade out about a cutoff of 510 eV and end at 561, the one k-point (¼, ¼, ¼) and 0.01 eV of Gaussian smearing. A learned potential proposed each route, and r²SCAN and HSE06 each relaxed its ends and its elastic band, unless a member's note says otherwise. The other hybrids are single points on HSE06's path, and the other functionals on r²SCAN's. Each member has its own lowest route, so the partner atoms can differ, as well as what the series changes. A route has a start and an end. Each is this route's own local minimum, with the reactants or the products side by side, and their lowest form can lie well under it. Against 10 measured activation energies of H₂'s reaction with dangling bonds and of the H's loss, with zero-point terms, HSE06 was 0.35 eV off on average (16% of their size). That missed our marks, but beat predicting no change between like cases. The others' mean misses were: HISS 0.36 eV (17%), r²SCAN 0.39 eV (18%). At the Si and Ge of a channel, its barriers counted from H₂ in the gas were on average 0.33 eV too low (21%), and its energies to free an H atom 0.48 eV too high (18%). Some of the measured barriers count from H₂ dissolved in the oxide, which could move that first error by 0.1 eV (6%) either way. Those are all in Si, SiGe, SiC or SiO₂, and no other material's, passivant's or step's energy was checked."], "members": [{"member": "no added charge", "note": "It breaks N145–H237. It forms O217–H237.", "HSE06": 2.94, "HISS": 3.14, "r²SCAN": 2.95, "RPBE": 2.74}, {"member": "+1", "note": "It breaks N145–H237. It forms O217–H237. The hybrids' values are single points on r²SCAN's path. In r²SCAN another route's end, with the products placed otherwise, lies 0.05 eV under this one's, so the barrier from there is that much higher. In HSE06, HISS and r²SCAN throughout the step a carrier stays in the stack's own bands, or on atoms further from the site, so the reacting atoms have another charge than the cell's, and the energies have no correction.", "HSE06": 2.96, "HISS": 3.16, "r²SCAN": 2.96}], "agreement": {"margin": 0.05, "all methods": {"on_each_member's_sign": {"agree": 2, "disagree": 0}, "on_each_pair's_order": {"agree": 0, "disagree": 0, "too_close_to_tell": 1}}, "HISS against HSE06": {"on_each_member's_sign": {"agree": 2, "disagree": 0}, "on_each_pair's_order": {"agree": 0, "disagree": 0, "too_close_to_tell": 1}, "mean_difference": 0.2, "mean_absolute_difference_as_percent_of_the_mean_size": 6.8, "mean_absolute_difference_in_changes_between_members_as_percent_of_their_mean_size": null}, "r²SCAN against HSE06": {"on_each_member's_sign": {"agree": 2, "disagree": 0}, "on_each_pair's_order": {"agree": 0, "disagree": 0, "too_close_to_tell": 1}, "mean_difference": 0.005, "mean_absolute_difference_as_percent_of_the_mean_size": 0.2, "mean_absolute_difference_in_changes_between_members_as_percent_of_their_mean_size": null}}}, {"quantity": "the reverse barrier, in eV", "methods_and_checks": ["Plane-wave PAW DFT, with waves that fade out about a cutoff of 510 eV and end at 561, the one k-point (¼, ¼, ¼) and 0.01 eV of Gaussian smearing. A learned potential proposed each route, and r²SCAN and HSE06 each relaxed its ends and its elastic band, unless a member's note says otherwise. The other hybrids are single points on HSE06's path, and the other functionals on r²SCAN's. Each member has its own lowest route, so the partner atoms can differ, as well as what the series changes. A route has a start and an end. Each is this route's own local minimum, with the reactants or the products side by side, and their lowest form can lie well under it. Against 10 measured activation energies of H₂'s reaction with dangling bonds and of the H's loss, with zero-point terms, HSE06 was 0.35 eV off on average (16% of their size). That missed our marks, but beat predicting no change between like cases. The others' mean misses were: HISS 0.36 eV (17%), r²SCAN 0.39 eV (18%). At the Si and Ge of a channel, its barriers counted from H₂ in the gas were on average 0.33 eV too low (21%), and its energies to free an H atom 0.48 eV too high (18%). Some of the measured barriers count from H₂ dissolved in the oxide, which could move that first error by 0.1 eV (6%) either way. Those are all in Si, SiGe, SiC or SiO₂, and no other material's, passivant's or step's energy was checked."], "members": [{"member": "no added charge", "note": "It breaks N145–H237. It forms O217–H237.", "HSE06": 0.36, "HISS": 0.43, "r²SCAN": 0.37, "RPBE": 0.27}, {"member": "+1", "note": "It breaks N145–H237. It forms O217–H237. The hybrids' values are single points on r²SCAN's path. In r²SCAN another route's end, with the products placed otherwise, lies 0.05 eV under this one's, so the barrier from there is that much higher. In HSE06, HISS and r²SCAN throughout the step a carrier stays in the stack's own bands, or on atoms further from the site, so the reacting atoms have another charge than the cell's, and the energies have no correction.", "HSE06": 0.35, "HISS": 0.42, "r²SCAN": 0.37}], "agreement": {"margin": 0.05, "all methods": {"on_each_member's_sign": {"agree": 2, "disagree": 0}, "on_each_pair's_order": {"agree": 0, "disagree": 0, "too_close_to_tell": 1}}, "HISS against HSE06": {"on_each_member's_sign": {"agree": 2, "disagree": 0}, "on_each_pair's_order": {"agree": 0, "disagree": 0, "too_close_to_tell": 1}, "mean_difference": 0.07, "mean_absolute_difference_as_percent_of_the_mean_size": 19.7, "mean_absolute_difference_in_changes_between_members_as_percent_of_their_mean_size": null}, "r²SCAN against HSE06": {"on_each_member's_sign": {"agree": 2, "disagree": 0}, "on_each_pair's_order": {"agree": 0, "disagree": 0, "too_close_to_tell": 1}, "mean_difference": 0.015, "mean_absolute_difference_as_percent_of_the_mean_size": 4.2, "mean_absolute_difference_in_changes_between_members_as_percent_of_their_mean_size": null}}}, {"quantity": "the reaction energy, in eV", "methods_and_checks": ["Plane-wave PAW DFT, with waves that fade out about a cutoff of 510 eV and end at 561, the one k-point (¼, ¼, ¼) and 0.01 eV of Gaussian smearing. A learned potential proposed each route, and r²SCAN and HSE06 each relaxed its ends and its elastic band, unless a member's note says otherwise. The other hybrids are single points on HSE06's path, and the other functionals on r²SCAN's. Each member has its own lowest route, so the partner atoms can differ, as well as what the series changes. A route has a start and an end. Each is this route's own local minimum, with the reactants or the products side by side, and their lowest form can lie well under it. Against 10 measured activation energies of H₂'s reaction with dangling bonds and of the H's loss, with zero-point terms, HSE06 was 0.35 eV off on average (16% of their size). That missed our marks, but beat predicting no change between like cases. The others' mean misses were: HISS 0.36 eV (17%), r²SCAN 0.39 eV (18%). At the Si and Ge of a channel, its barriers counted from H₂ in the gas were on average 0.33 eV too low (21%), and its energies to free an H atom 0.48 eV too high (18%). Some of the measured barriers count from H₂ dissolved in the oxide, which could move that first error by 0.1 eV (6%) either way. Those are all in Si, SiGe, SiC or SiO₂, and no other material's, passivant's or step's energy was checked."], "members": [{"member": "no added charge", "note": "It breaks N145–H237. It forms O217–H237.", "HSE06": 2.58, "HISS": 2.71, "r²SCAN": 2.57, "RPBE": 2.47}, {"member": "+1", "note": "It breaks N145–H237. It forms O217–H237. The hybrids' values are single points on r²SCAN's path. In r²SCAN another route's end, with the products placed otherwise, lies 0.05 eV under this one's, so the barrier from there is that much higher. In HSE06, HISS and r²SCAN throughout the step a carrier stays in the stack's own bands, or on atoms further from the site, so the reacting atoms have another charge than the cell's, and the energies have no correction.", "HSE06": 2.6, "HISS": 2.74, "r²SCAN": 2.59}], "agreement": {"margin": 0.05, "all methods": {"on_each_member's_sign": {"agree": 2, "disagree": 0}, "on_each_pair's_order": {"agree": 0, "disagree": 0, "too_close_to_tell": 1}}, "HISS against HSE06": {"on_each_member's_sign": {"agree": 2, "disagree": 0}, "on_each_pair's_order": {"agree": 0, "disagree": 0, "too_close_to_tell": 1}, "mean_difference": 0.135, "mean_absolute_difference_as_percent_of_the_mean_size": 5.2, "mean_absolute_difference_in_changes_between_members_as_percent_of_their_mean_size": null}, "r²SCAN against HSE06": {"on_each_member's_sign": {"agree": 2, "disagree": 0}, "on_each_pair's_order": {"agree": 0, "disagree": 0, "too_close_to_tell": 1}, "mean_difference": -0.01, "mean_absolute_difference_as_percent_of_the_mean_size": 0.4, "mean_absolute_difference_in_changes_between_members_as_percent_of_their_mean_size": null}}}]}